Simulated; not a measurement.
{"formula": "Sr2ZnPdO5", "space_group": "Cmc2_1", "property": "orbital make-up of the electronic states", "method": {"name": "r²SCAN, with Löwdin's projections of the states", "program": "our DFT code", "known_error": "In our tests on 61 crystals, our DFT code and VASP agreed within 0.05 eV on a centre and 1 point on a share nine times in ten, but another choice of orbitals often changes a share by 10 to 60% of itself, and typically moves a centre by 0.1 eV, or by 0.3 for an early metal's d and 0.7 for a metal's p."}, "notes": ["Our DFT code projects the states on free atoms' orbitals, made orthogonal by Löwdin's method, and our own script averages over energy, so counts and shares are approximate.", "A shell's centre is the mean energy of the middle 80% of its filled states, over all its element's atoms, and its marks are the means around their 10% and 90% points. Its count includes its share of the bonds, so a formally empty shell has one too.", "What a shell has below the lowest energy that is counted, as in the 2s bands of N, O and F, is left out, so its count can be short.", "In our tests against measurement (in arXiv:1505.05245 and arXiv:2007.11150), r²SCAN put the d states of Zn and Cd 1.6 to 3.2 eV too high.", "Energies are from the valence-band top, and states are counted down to −12 eV, or −17 for Zn 3d. A shell may have gaps between its marks, so its centre is a mean and needn't be a level. Weight in a distant band can pull a mark far out, and the centre too.", "The shares of the highest filled and the lowest empty state are means over any states that are degenerate with them. Those within 0.3 eV can differ, since a flatter band nearby can outweigh that state.", "The rest of the states lies in shells that aren't named, such as most elements' outer s, or in no orbital, as between the atoms. Most metals' empty p shells aren't projected on, so their neighbours' counts and shares take in part of that weight.", "The empty d shell of Sr is projected on for the shares, and not for the counts.", "The d shell of Sr is wide enough to take in part of the neighbours' states, so its weight in the filled states can be too high.", "The remaining notes are on the crystal's structure and ground state.", "The gap of an oxide of Zn, Cd, In or tetravalent Sn in r²SCAN is often half the real one."], "structure": {"cell": {"a": 3.28, "b": 14.184, "c": 10.296}, "sites": [["Sr", "4a", 0, 0.0998, 0], ["Sr", "4a", 0, 0.1297, 0.3717], ["Zn", "4a", 0, 0.4496, 0.2193], ["Pd", "4a", 0, 0.2174, 0.6521], ["O", "4a", 0, 0.0723, 0.6232], ["O", "4a", 0, 0.2745, 0.0289], ["O", "4a", 0, 0.2989, 0.2735], ["O", "4a", 0, 0.358, 0.678], ["O", "4a", 0, 0.4989, 0.3881]], "relaxed_in": "r²SCAN", "starting_structure": "a calculated one from the Alexandria database"}, "values": {"filled_shells": {"Zn 3d": {"electrons_per_atom": 9.9, "centre_eV": -4.84, "lower_mark_eV": -5.7, "upper_mark_eV": -2.5}, "Pd 4d": {"electrons_per_atom": 8.0, "centre_eV": -3.88, "lower_mark_eV": -5.9, "upper_mark_eV": -1.0}, "O 2p": {"electrons_per_atom": 5.1, "centre_eV": -2.4, "lower_mark_eV": -5.4, "upper_mark_eV": -0.6}}, "shares_within_0.3_eV_of_the_valence_band_top_percent": {"O 2p": 74, "Pd 4d": 11, "Zn 3d": 10, "Sr 4d": 2, "the rest": 3}, "shares_within_0.3_eV_of_the_conduction_band_bottom_percent": {"O 2p": 46, "Pd 4d": 42, "Sr 4d": 4, "the rest": 8}, "shares_of_the_highest_filled_state_percent": {"O 2p": 78, "Zn 3d": 12, "Pd 4d": 7, "Sr 4d": 2, "the rest": 2}, "shares_of_the_lowest_empty_state_percent": {"Pd 4d": 44, "O 2p": 40, "Sr 4d": 6, "the rest": 9}}, "ground_state": {"method": "r²SCAN", "program": "our DFT code", "energy_above_hull_meV_per_atom": 63, "magnetic_order": "none"}, "run_times": {"this_property": ["Our DFT code, r²SCAN single point with density of states, 2 runs (18 atoms, 243 k-points, 1,734-point k-mesh for the density of states): 97 s to 1.8 min each on 16 vCPUs (AMD EPYC).", "Of these, the runs added for the analysis of the shells (methods run: r²SCAN) used 28 vCPU-minutes.", "Of these, the runs added for the analysis of the band edges (methods run: r²SCAN) used 26 vCPU-minutes.", "A calculation may also rest on runs that weren't added for it."]}}